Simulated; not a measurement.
{"formula": "Pb2Sb2S5", "space_group": "Pnma", "property": "Bader charges", "method": {"name": "r²SCAN+rVV10, with Bader's analysis of the density", "program": "our DFT code", "known_error": "In our tests on over 100 crystals, our DFT code's and VASP's mean charges of an element differed by 0.01 e in the median, and by about 0.3 e at most, in perchlorates, where our DFT code's match a calculation with all the electrons."}, "notes": ["Sites are numbered by element in the order of the structure's list, and are given only where an element's atoms differ by 0.05 e or more.", "A Bader charge is not an oxidation state: in a salt it's usually smaller, and in an alloy it also counts how the atoms share the space.", "Our own script averages the atoms' charges, and gives any maximum of the density on a bond between two like atoms of a non-metal or metalloid to those atoms.", "The values leave out spin–orbit coupling.", "The remaining notes are on the crystal's structure and ground state.", "With spin–orbit coupling a gap in r²SCAN+rVV10 is usually too narrow, so it needn't be nearer the real one than the gap without."], "caution": "The crystal's structure or ground state is in some doubt; see the notes after the results.", "values": {"mean_charges_e": {"Pb": 1.09, "Sb": 1.23, "S": -0.93}, "charges_of_unlike_sites_e": {"S1": -0.93, "S2": -0.9, "S3": -0.9, "S4": -0.93, "S5": -0.99}, "mean_basin_volumes_Å3": {"Pb": 24.2, "Sb": 21.9, "S": 26.8}}, "structure": {"cell": {"a": 19.929, "b": 3.984, "c": 11.377}, "sites": [["Pb", "4c", 0.0958, 0.25, -0.0055], ["Pb", "4c", 0.2082, 0.25, 0.327], ["Sb", "4c", 0.3687, 0.25, 0.1158], ["Sb", "4c", 0.4718, 0.25, 0.7939], ["S", "4c", 0.0778, 0.25, 0.4281], ["S", "4c", 0.1691, 0.25, 0.744], ["S", "4c", 0.2659, 0.25, 0.0039], ["S", "4c", 0.3686, 0.25, 0.6801], ["S", "4c", 0.4807, 0.25, 0.3639]], "relaxed_in": "r²SCAN+rVV10", "starting_structure": "a calculated one from the Materials Project"}, "ground_state": {"method": "r²SCAN+rVV10", "program": "our DFT code", "energy_above_hull_meV_per_atom": 8, "magnetic_order": "none"}, "notes_on_the_results": {"notes": ["The remaining notes are on the crystal's structure and ground state.", "The ground state's band edges weren't searched for again with spin–orbit coupling, so its gap with that may be too wide.", "Spin–orbit coupling narrows the gap in r²SCAN+rVV10 little, if at all. In our tests on such compounds of Pb, Bi or Po, that gap was typically 20 to 30% narrower than HSE06's, which may itself be too wide."]}, "run_times": {"this_property": ["Our DFT code, r²SCAN+rVV10 single point with Bader charges (36 atoms, 40 k-points): 49 s on 16 vCPUs (AMD EPYC)."]}}